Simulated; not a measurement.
{"formula": "Y3MnGa3Ge2", "space_group": "P-62m", "property": "magnetic moments under pressure", "method": {"name": "r²SCAN, from cells of slightly less and more volume with the shape and atoms relaxed, at 0 K", "program": "dft", "known_error": "In our tests of r²SCAN on three strongly magnetic metals, the net moment's fall with pressure was within 12% of the measured one in two of them, but three times too small in YFe₂, and in 29 crystals whose d ln m/d ln V was 1 or more, another meta-GGA found no magnetic order in half, and typically differed by a factor of two in the rest."}, "notes": ["The remaining notes are on the crystal's structure and ground state.", "r²SCAN can give a metal moments that are too large, or that the real one lacks, and can choose the wrong order."], "structure": {"cell": {"a": 7.027, "c": 4.158}, "sites": [["Y", "3f", 0.4131, 0, 0], ["Mn", "1a", 0, 0, 0], ["Ga", "3g", 0.7645, 0, 0.5], ["Ge", "2d", "1/3", "2/3", 0.5]], "relaxed_in": "r²SCAN", "starting_structure": "a calculated one from the Alexandria database"}, "values": {"log_moment_slope_with_log_volume": 0.74, "hydrostatic_bulk_modulus_GPa": 82.5}, "ground_state": {"method": "r²SCAN", "program": "dft", "energy_above_hull_meV_per_atom": 61, "magnetic_order": "antiferromagnetic"}, "notes_on_the_results": {"notes": ["With 2% less and more volume (steps of 0.02 in ln V), and the shape and atoms relaxed, in the same magnetic order, the pressure changes by +1.72 and −1.58 GPa, which is a bulk modulus of 82.5 GPa. Each 1% of volume changes a by 0.38% and c by 0.24%.", "The integral of the spin density's size, which is 0.48 μB per atom, changes by −1.50% when squeezed and by +1.45% when stretched, so d ln m/d ln V is 0.74."]}, "run_times": {"this_property": ["r²SCAN relaxation in a fixed cell, 5 runs (18 atoms, 294 k-points, spin-polarised): from 19 s (1 step) to 81 s (4 steps) on 16 vCPUs, summing to 3.8 min."]}}